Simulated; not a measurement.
{"formula": "Ba2PtSn3", "space_group": "Fmmm", "property": "optical response and colour of a metal", "method": {"name": "r²SCAN", "program": "dft", "known_error": "In our tests on 21 metals, its reflectance near 633 nm missed the measured one by 4 percentage points in the median, but by 19 to 28 in copper, TiN and AuAl₂, and in an earlier test by 38 in VN."}, "notes": ["The spectrum is that of independent particles, without local fields or spin–orbit coupling. The free electrons' damping isn't calculated, but taken as 0.1 eV. The transitions between bands are smeared by 0.1 eV, and their lifetimes, which would smooth peaks and dips, are left out.", "A reflectance is a flat surface's at normal incidence, and the colour is that of its mirror reflection in daylight. They and ε are means over polarisations. The film is free-standing and has that mean ε, and the sunlight is AM1.5G. The sphere is far smaller than the wavelength, and a value for a range is a mean over photon energy. The dip is the lowest clear local minimum from 390 to 750 nm, and its place is only rough.", "The lowest plasmon is taken as the first energy at which ε₁ rises through zero with an ε₂ under 2, or under 5 if that zero is sharp. The strongest peak of energy loss can lie far higher. Over 8 eV ε₁ often grazes zero, so the plasmon can be many eV wide, and another zero could have counted. Its energy hasn't been tested against measurement."], "values": {"unscreened_plasma_energy_of_free_electrons_eV": 2.53, "least_unscreened_plasma_energy_over_polarisations_eV": 1.47, "polarisation_of_plasmon_and_onset": "along c", "lowest_plasmon_eV": 10.78, "interband_onset_eV": null, "reflectance_percent": {"450 nm": 37, "550 nm": 42, "633 nm": 43, "650 nm": 44}, "permittivity_at_633_nm": {"ε1": 2.1, "ε2": 11}, "dip_in_reflectance": {"wavelength_nm": 450, "reflectance_percent": 37}, "interband_ε2": {"0.5 eV": 28, "0.75 eV": 19, "1 eV": 22, "1.25 eV": 19, "1.5 eV": 15, "2 eV": 11, "3 eV": 12, "5 eV": 5.8}, "colour_CIELAB": {"L*": 71, "a*": -3, "b*": 4, "C*": 5}, "sunlight_absorbed_by_an_opaque_piece_percent": 55, "daylight_through_a_10_nm_film_percent": 37, "width_of_hyperbolic_range_eV": 0.0, "absorption_of_a_small_sphere_in_water_um2_per_um3": {"400 to 700 nm": 16, "700 to 1350 nm": 5.6}, "mean_interband_ε2_from_800_to_2500_nm": 20}, "structure": {"cell": {"a": 9.491, "b": 10.184, "c": 16.447}, "sites": [["Ba", "8f", 0.25, 0.25, 0.25], ["Ba", "8h", 0, 0.2475, 0], ["Pt", "8i", 0, 0, 0.1668], ["Sn", "8i", 0, 0, 0.3256], ["Sn", "16n", 0.239, 0, 0.0873]], "relaxed_in": "r²SCAN", "starting_structure": "a guess, made by putting other elements into a known structure and scaling its cell"}, "ground_state": {"method": "r²SCAN", "program": "dft", "energy_above_hull_meV_per_atom": 28, "magnetic_order": "none"}, "notes_on_the_results": {"notes": ["The free electrons' plasma energy is 2.53 eV (2.8 along a, 1.5 along b and 3.0 along c). The plasmon is given for light polarised along c, where the crystal conducts best. That polarisation's ε₁ first rises through zero at 0.77 eV, but with an ε₂ of 24 that is too damped to count as a plasmon. The lowest zero that is sharp, or has little loss, is the plasmon at 10.78 eV.", "Up to 8 eV, the mean ε₂ of the transitions between bands has a local peak of 12 at 3.0 eV. For light polarised along c, the ε₂ of the transitions between bands is already over 1 at 0.3 eV, the lowest energy that is looked at, so no onset is given. A clear window, in which it stays under 1 just above the plasmon, is looked for only where the plasmon lies under 5 eV.", "At 633 nm, by axis, ε is −2.0 + 13i along a, 8.7 + 4.9i along b and −0.51 + 14i along c. Depending on the polarisation, it reflects 50% along a, 28% along b and 49% along c, a contrast of 22 points.", "Between 0.5 and 5 eV, a small sphere of it in water absorbs with its most prominent peak at 2.64 eV, where its cross-section for each volume is 21 μm² per μm³ and ε is 0.07 + 9.8i for the polarisation that absorbs most. By 5 eV that cross-section has risen further, to 76. The sphere's plasmon needs ε₁ near −3.5 and a small ε₂.", "From 2.93 eV to 6.29 eV, ε₁ is negative for one polarisation and positive for another, and that is the widest of several such stretches. But to count as hyperbolic it has to be larger in size than ε₂ in both, and no such range is 0.05 eV wide. Within that stretch it comes nearest at 3.48 eV, where ε is −4.1 + 9.1i along a, 4.2 + 7.6i along b and −2.2 + 8.2i along c."]}, "run_times": {"this_property": ["r²SCAN single point with independent-particle optics (12 atoms, 189 k-points, 217 bands, k·p interpolation between the k-points): 5.7 min on 4 vCPUs (Intel Xeon)."]}}